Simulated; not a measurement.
{"formula": "La2RuIr3As4", "space_group": "P-4m2", "property": "electric field gradients and quadrupole couplings", "method": {"name": "r²SCAN", "program": "dft", "known_error": "These runs use's own PAW data, which differ from the ground state's."}, "notes": ["The gradients are for atoms at rest. Vzz is the tensor's principal value of largest size. A coupling is the size of eQVzz/h, for the isotope's tabulated quadrupole moment Q (Stone, IAEA, INDC(NDS)-0833, 2021). A site's number counts its element's sites in the structure's order.", "Spin–orbit coupling is left out, which can move the gradients at and beside Ir. In our tests it moved some heavy elements' by next to nothing, and Bi's in Bi₂Se₃ by over half."], "caution": "Some of these results are doubtful; see the notes after them.", "values": {"sites": {"La": {"Vzz_1e21_V_per_m2": -0.5, "asymmetry": 0.71, "isotope": "139La", "quadrupole_coupling_size_MHz": 2.51, "highest_NQR_line_MHz": 0.51}, "Ru": {"Vzz_1e21_V_per_m2": -6.12, "asymmetry": 0.0, "isotope": "101Ru", "quadrupole_coupling_size_MHz": 68.0, "highest_NQR_line_MHz": 20.4}, "Ir1": {"Vzz_1e21_V_per_m2": -7.81, "asymmetry": 0.0, "Vzz_axis": "along c", "isotope": "191Ir", "quadrupole_coupling_size_MHz": 154, "highest_NQR_line_MHz": 77.1}, "Ir2": {"Vzz_1e21_V_per_m2": -3.31, "asymmetry": 0.22, "Vzz_axis": "along c (towards a neighbouring As)", "isotope": "191Ir", "quadrupole_coupling_size_MHz": 65.4, "highest_NQR_line_MHz": 33.0}, "As1": {"Vzz_1e21_V_per_m2": -6.18, "asymmetry": 0.0, "isotope": "75As", "quadrupole_coupling_size_MHz": 46.5, "highest_NQR_line_MHz": 23.2}, "As2": {"Vzz_1e21_V_per_m2": -6.18, "asymmetry": 0.0, "isotope": "75As", "quadrupole_coupling_size_MHz": 46.5, "highest_NQR_line_MHz": 23.2}, "As3": {"Vzz_1e21_V_per_m2": 3.62, "asymmetry": 0.26, "isotope": "75As", "quadrupole_coupling_size_MHz": 27.2, "highest_NQR_line_MHz": 13.8}}}, "structure": {"cell": {"a": 4.34, "c": 9.893}, "sites": [["La", "2g", 0, 0.5, 0.2572], ["Ru", "1a", 0, 0, 0], ["Ir", "1b", 0.5, 0.5, 0], ["Ir", "2g", 0, 0.5, 0.6169], ["As", "1c", 0.5, 0.5, 0.5], ["As", "1d", 0, 0, 0.5], ["As", "2g", 0, 0.5, 0.8681]], "relaxed_in": "r²SCAN", "starting_structure": "a calculated one from the Alexandria database"}, "ground_state": {"method": "r²SCAN", "program": "dft", "energy_above_hull_meV_per_atom": 1, "magnetic_order": "none"}, "notes_on_the_results": {"notes": ["By Löwdin's projections in the DFT code, Ir1's d orbitals hold 8.09 electrons, and dxy + dx²−y² − (dxz + dyz)/2 − dz² is −0.20, with z along the axis of Vzz; Ir2's d orbitals hold 8.08 electrons, and dxy + dx²−y² − (dxz + dyz)/2 − dz² is −0.14, with z along the axis of Vzz. These counts move charge from anions to cations, so they compare only between sites with like neighbours, and to about 0.03 electron. A positive imbalance makes Vzz more positive, but uneven p orbitals, which aren't counted, often outweigh it.", "The gradient at Ir1 and Ir2 is less sure than the known error says.", "At La, Ru, As1, As2 and As3, a coarser mesh of k-points may change the gradient by up to a quarter, or by 0.04 × 10²¹ V/m² where it is small."]}, "run_times": {"this_property": ["r²SCAN single point with electric field gradients (10 atoms, 2,250 k-points): 3.3 min on 4 vCPUs (Intel Xeon).", "r²SCAN single point with electric field gradients on a coarser k-mesh as a check (10 atoms, 968 k-points): 80 s on 4 vCPUs (Intel Xeon).", "r²SCAN single point (10 atoms, 486 k-points): 46 s on 4 vCPUs (AMD EPYC).", "Together these used 22 vCPU-minutes."]}}